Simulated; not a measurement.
{"formula": "Ca2CoWO6", "space_group": "P2_1/c", "property": "Bader charges", "method": {"name": "r²SCAN+U (U = 2.3 eV on Co and 3 eV on W), with Bader's analysis of the density", "program": "our DFT code", "known_error": "In our tests on over 100 crystals, our DFT code's and VASP's mean charges of an element differed by 0.01 e in the median, and by about 0.3 e at most, in perchlorates, where our DFT code's match a calculation with all the electrons."}, "notes": ["A Bader charge is not an oxidation state: in a salt it's usually smaller, and in an alloy it also counts how the atoms share the space.", "Our own script averages the atoms' charges, and gives any maximum of the density on a bond between two like atoms of a non-metal or metalloid to those atoms.", "The values leave out spin–orbit coupling.", "The remaining notes are on the crystal's structure and ground state.", "In our tests on oxides, the gap in r²SCAN with a U missed measured ones by 0.5 eV on average, and was about as often too wide as too narrow.", "r²SCAN+U can choose the wrong magnetic order, or give one to a crystal that really has none."], "structure": {"cell": {"a": 5.405, "b": 5.59, "c": 9.392, "beta": 124.8}, "sites": [["Ca", "4e", 0.2336, 0.0555, 0.7474], ["Co", "2a", 0, 0, 0], ["W", "2d", 0.5, 0, 0.5], ["O", "4e", 0.1677, 0.1923, 0.4549], ["O", "4e", 0.2596, 0.7172, 0.4469], ["O", "4e", 0.3555, 0.0317, 0.2608]], "relaxed_in": "r²SCAN+U (U = 2.3 eV on Co and 3 eV on W)", "starting_structure": "a measured one from the Crystallography Open Database"}, "values": {"mean_charges_e": {"Ca": 1.61, "Co": 1.44, "W": 3.17, "O": -1.31}, "mean_basin_volumes_Å3": {"Ca": 11.3, "Co": 9.0, "W": 8.4, "O": 12.7}}, "ground_state": {"method": "r²SCAN+U", "program": "our DFT code", "energy_above_hull_meV_per_atom": 0, "magnetic_order": "antiferromagnetic"}, "run_times": {"this_property": ["Our DFT code, r²SCAN+U single point with Bader charges (40 atoms, 96 k-points, spin-polarised): 96 s on 16 vCPUs (AMD EPYC)."]}}